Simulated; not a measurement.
{"property": "binding energies and charge levels of a defect pair", "host": "orthorhombic Si₂N₂O", "formula": "Si2N2O", "space_group": "Cmc2_1", "defect": "O on a site of N next to an interstitial H", "symbol": "O_N–H_i", "method": "The defects' values and the gaps are calculated by DFT, and not measured. The main ones are the hybrid HSE06's, with PBE0's and r²SCAN's beside them where those were obtained. The program is the DFT code, a plane-wave PAW code, at 420 eV, with one mean-value k-point in each supercell. In every functional the cell is held at r²SCAN's lattice, and the host's sites and the distances between them are r²SCAN's. At each charge r²SCAN relaxed many starts in the small cell (sites, bonds made or broken, spins and random moves), and the best of those in the main cell. HSE06 then relaxed the best few at the charges that might be stable, with further starts where a carrier might settle on one atom. PBE0, whose gap is wider, relaxed HSE06's lowest states again. Charged cells have Kumagai and Oba's correction (Phys. Rev. B 89, 195205), by our own code, with the static permittivity. Band edges are the perfect crystal's in the same functional, a hybrid's from a coarse mesh plus r²SCAN's change to a fine one, and they aren't shifted to the measured gap. As a check of the size, r²SCAN's lowest structures were relaxed again in the large cell. There is no spin–orbit coupling, dispersion term or vibrational energy. Each run's spin is collinear and fixed. Open shells with no net spin were tried only on dangling bonds in a covalent crystal, or where some moments had turned over by themselves. Holes on separate anions were mostly tried only with parallel spins, so their net spin is undecided.", "known_error": "Against 60 measured levels of pairs, most of them in Si and none a deep one in an oxide, this method's HSE06 missed by 0.09 eV on average and by at most 0.42, so close levels or spins may be in the wrong order, and 14 of the 60 came out metastable or at or beyond a band's edge. Against 18 measured binding energies HSE06 missed by 0.21 eV on average and by at most 0.74, nearly always binding too strongly. Other functionals' values weren't checked against measurements. Levels in wide-gap oxides and nitrides are probably less sure, since they move with the share of exact exchange. The large cell moved about 95% of r²SCAN's levels and bindings by 0.09 eV or less, though it tends to move a layered host's further. Searching 61 defects again, with three times the random moves, found a lower state in HSE06 for 5 of them, by 0.2 to 0.5 eV, and at 7 of 183 stable charges.", "definitions": "The two parts are nearest neighbours of their kinds of site, and an interstitial lies beside its partner or on an atom beside it. A binding energy is the separate parts' energy less the pair's, so it's positive where they attract. At a fixed charge the parts share it in the cheapest way that their counted states allow, which may leave a hole (h⁺) or an electron (e⁻) to the crystal. At a given Fermi level each has its own stable charge, and electrons come and go at that level. A neutral defect is the lowest of its neutral state and its charged ones with their carriers given to the crystal, at the band's edge or self-trapped. Each charge has the lowest sites, shape and spin that were found for it, so a level may join states on unlike sites. Levels are thermodynamic. Stable charges, structures and unlabelled values are HSE06's. A level at or just beyond an edge is of a localised state, and may lie inside the real gap, above all where HSE06's is too narrow. Another functional's values are for the same charges, from its own valence band, and may lie outside its own gap. They're left out where no such state was obtained in it, or its lowest isn't counted. A state isn't counted if a carrier has over 30% of its weight spread on the far half of the atoms, so shallow, hydrogen-like levels are missing, and such a donor or acceptor shows as charged across the gap. Nor is one in which the host breaks down at an extreme charge, by joining its anions with more holes than the parts bring or by further atoms leaving their sites, though most that have a milder charge's shape do count, as do most pairs with v_O at +2. Such states weren't searched in full. A state's energy is its cell's less the perfect cell's, with its electrons exchanged at the valence band's top and no reservoir for its atoms. Its nearest atoms are in Å from its middle. An atom's moment is the spin in its share of the cell, which can be a neighbour's dangling bond's. A small v is a vacancy.", "notes_with_values_in_HSE06_unless_they_name_another_method": ["Some of these results are doubtful; see the notes after them."], "band_gap_eV": {"HSE06": 6.61, "PBE0": 7.36, "r2SCAN": 5.61}, "binding_energies": {"at_fixed_charge": [{"reaction": "O_N(+1) + H_i(+1) → O_N–H_i(+2)", "binding_eV": {"HSE06": -1.05, "PBE0": -1.05, "r2SCAN": -1.08, "r2SCAN_in_the_large_cell": -1.07}}, {"reaction": "O_N(+1) + H_i(-1) → O_N–H_i(0)", "binding_eV": {"HSE06": 2.75, "PBE0": 2.76, "r2SCAN": 2.74, "r2SCAN_in_the_large_cell": 2.74}}, {"reaction": "O_N(-1) + H_i(-1) → O_N–H_i(-2)", "binding_eV": {"HSE06": 0.35, "PBE0": 0.35, "r2SCAN": 0.37, "r2SCAN_in_the_large_cell": 0.35}}], "by_fermi_level_in_HSE06": [{"fermi_level": "the valence band's top", "reaction": "O_N(+1) + H_i(+1) → O_N–H_i(+2)", "binding_eV": {"HSE06": -1.05}}, {"fermi_level": "mid-gap", "reaction": "O_N(+1) + H_i(+1) + 2 e⁻ → O_N–H_i(0)", "binding_eV": {"HSE06": 1.71}}, {"fermi_level": "the conduction band's bottom", "reaction": "O_N(-3) + H_i(-1) → O_N–H_i(-2) + 2 e⁻", "binding_eV": {"HSE06": -0.47}}], "between_neutral_defects_in_HSE06": {"binding_eV": {"HSE06": 4.19}, "with_their_carriers_in_the_crystal": []}}, "stable_charges_in_HSE06": [2, 0, -2], "charge_transition_levels": [{"transition": "(+2/0)", "above_valence_band_eV": {"HSE06": 1.92, "PBE0": 2.31, "r2SCAN": 1.2, "r2SCAN_in_the_large_cell": 1.2}, "below_conduction_band_in_HSE06_eV": 4.69}, {"transition": "(0/-2)", "above_valence_band_eV": {"HSE06": 5.76, "PBE0": 6.15, "r2SCAN": 5.07, "r2SCAN_in_the_large_cell": 5.06}, "below_conduction_band_in_HSE06_eV": 0.85}], "levels_of_metastable_charges_between": [{"transition": "(+2/+1)", "above_valence_band_eV": {"HSE06": 3.37, "r2SCAN": 2.49}, "below_conduction_band_in_HSE06_eV": 3.23}, {"transition": "(+1/0)", "above_valence_band_eV": {"HSE06": 0.47, "r2SCAN": -0.09}, "below_conduction_band_in_HSE06_eV": 6.14}, {"transition": "(0/-1)", "above_valence_band_eV": {"HSE06": 6.6, "r2SCAN": 5.81}, "below_conduction_band_in_HSE06_eV": 0.0}, {"transition": "(-1/-2)", "above_valence_band_eV": {"HSE06": 4.91, "r2SCAN": 4.32}, "below_conduction_band_in_HSE06_eV": 1.69}], "parts_alone": {"O_N": {"stable_charges_in_HSE06": [1, -1, -3], "charge_transition_levels": [{"transition": "(+1/-1)", "above_valence_band_eV": {"HSE06": 4.56, "PBE0": 4.95, "r2SCAN": 3.88, "r2SCAN_in_the_large_cell": 3.87}, "below_conduction_band_in_HSE06_eV": 2.05}, {"transition": "(-1/-3)", "above_valence_band_eV": {"HSE06": 6.2, "PBE0": 6.59, "r2SCAN": 5.52, "r2SCAN_in_the_large_cell": 5.56}, "below_conduction_band_in_HSE06_eV": 0.41}], "levels_of_metastable_charges_between": [{"transition": "(+1/0)", "above_valence_band_eV": {"HSE06": 4.67, "PBE0": 5.06, "r2SCAN": 3.91, "r2SCAN_in_the_large_cell": 3.9}, "below_conduction_band_in_HSE06_eV": 1.94}, {"transition": "(0/-1)", "above_valence_band_eV": {"HSE06": 4.44, "PBE0": 4.84, "r2SCAN": 3.85, "r2SCAN_in_the_large_cell": 3.84}, "below_conduction_band_in_HSE06_eV": 2.17}, {"transition": "(-1/-2)", "above_valence_band_eV": {"HSE06": 6.38, "PBE0": 6.78, "r2SCAN": 5.7, "r2SCAN_in_the_large_cell": 5.75}, "below_conduction_band_in_HSE06_eV": 0.22}, {"transition": "(-2/-3)", "above_valence_band_eV": {"HSE06": 6.01, "PBE0": 6.4, "r2SCAN": 5.34, "r2SCAN_in_the_large_cell": 5.36}, "below_conduction_band_in_HSE06_eV": 0.6}]}, "H_i": {"stable_charges_in_HSE06": [1, -1], "charge_transition_levels": [{"transition": "(+1/-1)", "above_valence_band_eV": {"HSE06": 3.82, "PBE0": 4.21, "r2SCAN": 3.11, "r2SCAN_in_the_large_cell": 3.1}, "below_conduction_band_in_HSE06_eV": 2.78}], "levels_of_metastable_charges_between": [{"transition": "(+1/0)", "above_valence_band_eV": {"HSE06": 4.41, "r2SCAN": 3.59}, "below_conduction_band_in_HSE06_eV": 2.19}, {"transition": "(0/-1)", "above_valence_band_eV": {"HSE06": 3.23, "r2SCAN": 2.62}, "below_conduction_band_in_HSE06_eV": 3.38}]}}, "states": [{"method": "HSE06", "charge": 2, "stable_for_fermi_levels_eV": [0.0, 1.92], "net_spin_μB": 0, "structure": "One H lies between the sites, with 1 N at 1.03 Å. One O lies on a 3-fold site of N, with 3 Si at 1.75 to 1.80 Å. Those two atoms are 2.63 Å apart.", "energy_eV": {"HSE06": -201.562}, "of_which_Kumagai_Oba_correction_eV": 1.083, "nearest_atoms": ["H 0.59 0.44 -1.09", "O -0.59 -0.44 1.09", "N -0.36 0.80 -1.28", "Si -0.99 1.11 0.36", "Si -1.01 -0.60 2.82", "Si 0.32 -1.78 0.30", "O 1.88 1.86 -1.88", "Si 0.35 2.27 -2.18", "Si -1.04 -0.68 -2.17"], "next_state_found": {"method": "HSE06", "higher_by_eV": {"HSE06": 0.4}, "net_spin_μB": 0, "structure": "One O lies on a 3-fold site of N, with 3 Si at 1.73 to 1.82 Å. One H lies between the sites, with 1 O at 0.97 Å. Those two atoms are 3.30 Å apart."}}, {"method": "HSE06", "charge": 1, "stable_for_fermi_levels_eV": null, "net_spin_μB": 1, "structure": "One H lies between the sites, with 2 O at 2.34 to 2.42 Å and 2 N at 2.52 to 2.53 Å. One O lies on a 3-fold site of N, with 3 Si at 1.77 to 1.80 Å. Those two atoms are 2.90 Å apart. Its largest moments, in μB, are 0.85 on H.", "energy_eV": {"HSE06": -198.188}, "of_which_Kumagai_Oba_correction_eV": 0.273}, {"method": "HSE06", "charge": 0, "stable_for_fermi_levels_eV": [1.92, 5.76], "net_spin_μB": 0, "structure": "One H lies between the sites, with 1 Si at 1.46 Å. One O lies on a 3-fold site of N, with 2 Si at 1.63 Å. Those two atoms are 4.28 Å apart.", "energy_eV": {"HSE06": -197.72}, "of_which_Kumagai_Oba_correction_eV": 0, "nearest_atoms": ["H -0.85 -1.79 -0.81", "O 0.85 1.79 0.81", "Si -0.08 -0.62 -0.37", "Si 1.69 2.91 -0.01", "Si 0.36 1.82 2.37", "O -1.18 -3.45 -2.28", "O -1.25 0.22 0.36"]}, {"method": "HSE06", "charge": -1, "stable_for_fermi_levels_eV": null, "net_spin_μB": 1, "structure": "One H lies between the sites, with 1 Si at 1.47 Å. One O lies on a 3-fold site of N, with 2 Si at 1.63 Å. Those two atoms are 4.27 Å apart. Of the host's other atoms, these have drawn together: Si–Si from 3.14 to 2.48 Å. Its largest moments, in μB, are 0.30 on Si, 0.19 on O and 0.16 on Si.", "energy_eV": {"HSE06": -191.117}, "of_which_Kumagai_Oba_correction_eV": 0.251}, {"method": "HSE06", "charge": -2, "stable_for_fermi_levels_eV": [5.76, 6.61], "net_spin_μB": 0, "structure": "One O lies between the sites, with 2 Si at 1.68 to 1.75 Å. One H lies between the sites, with 1 Si at 1.50 Å. One O lies on a 3-fold site of N, with 2 Si at 1.59 to 1.65 Å. Of the host's other atoms, these have drawn together: Si–Si from 3.14 to 2.35 Å.", "energy_eV": {"HSE06": -186.205}, "of_which_Kumagai_Oba_correction_eV": 0.995, "nearest_atoms": ["O -0.51 0.18 0.80", "H -0.56 -1.95 -0.93", "O 1.07 1.77 0.13", "Si -0.13 -0.54 -0.66", "Si 1.91 2.86 -0.66", "Si 0.39 1.45 1.60", "N 1.50 -1.22 0.08"], "next_state_found": {"method": "HSE06", "higher_by_eV": {"HSE06": 0.34}, "net_spin_μB": 0, "structure": "One H lies between the sites, with 2 Si at 1.59 to 1.71 Å. One O lies between the sites, with 3 Si at 1.76 to 1.93 Å and 1 H at 2.22 Å. A 3-fold site of N is empty, 1.53 Å from the H and 1.45 Å from the O. Those two atoms are 2.22 Å apart."}}, {"method": "HSE06", "charge": -3, "stable_for_fermi_levels_eV": null, "net_spin_μB": 1, "structure": "One H lies between the sites, with 2 Si at 1.61 to 1.69 Å. One O lies between the sites, with 3 Si at 1.78 to 1.84 Å and 1 H at 2.25 Å. A 3-fold site of N is empty, 1.53 Å from the H and 1.52 Å from the O. Those two atoms are 2.25 Å apart. Of the host's other atoms, these have drawn together: Si–Si from 3.04 to 2.55 Å. Its largest moments, in μB, are 0.26 on Si, 0.19 on Si and 0.17 on Si.", "energy_eV": {"HSE06": -179.329}, "of_which_Kumagai_Oba_correction_eV": 2.262}, {"method": "HSE06", "charge": -4, "stable_for_fermi_levels_eV": null, "net_spin_μB": 0, "structure": "One H lies between the sites, with 2 Si at 1.61 to 1.73 Å. One O lies between the sites, with 3 Si at 1.75 to 2.09 Å. A 3-fold site of N is empty, 1.44 Å from the H and 1.66 Å from the O. Those two atoms are 2.31 Å apart. Of the host's other atoms, these have drawn together: Si–Si from 2.96 to 2.38 Å and Si–Si from 2.94 to 2.36 Å.", "energy_eV": {"HSE06": -172.356}, "of_which_Kumagai_Oba_correction_eV": 4.007}], "search": {"charges_tried": [-4, -3, -2, -1, 0, 1, 2], "r2SCAN_relaxations_in_the_small_cell": 441, "r2SCAN_relaxations_in_the_main_cell": 47, "HSE06_relaxations": 20}, "host_crystal": {"lattice": "relaxed in r²SCAN", "primitive_cell_Å": ["0.0000 0.0000 4.8561", "4.4422 2.7507 0.0000", "-4.4422 2.7507 0.0000"], "atoms_Å": ["Si -2.8714 3.5795 4.8557", "Si 2.8714 1.9219 2.4276", "Si 2.8714 3.5795 4.8557", "Si -2.8714 1.9219 2.4276", "O 0.0000 1.1598 0.2482", "O 0.0000 4.3416 2.6763", "N -2.5025 3.4336 3.1812", "N 2.5025 2.0679 0.7531", "N 2.5025 3.4336 3.1812", "N -2.5025 2.0679 0.7531"], "static_permittivity_in_r2SCAN_xx_yy_zz": [5.3, 6.1, 6.4], "supercells": {"small": {"atoms": 80, "nearest_image_Å": 10.4}, "main": {"atoms": 160, "nearest_image_Å": 13.5, "matrix": [[-2, 2, 1], [-2, -2, -1], [0, -2, 1]], "k_point": [0.23, 0.27, -0.25]}, "large": {"atoms": 320, "nearest_image_Å": 17.2}}}, "notes_on_the_results": {"notes_with_values_in_HSE06_unless_they_name_another_method": ["O_N–H_i(+2) was, in r²SCAN, 0.60 eV lower with its parts further apart, which isn't counted.", "O_N–H_i(-2) has more of the host's atoms off their sites than at +2, so its further carriers may be held by the rearranged host as much as by the defect.", "O_N(-3) has more electrons than such parts usually hold, near the conduction band, so some may be the host's own.", "H_i(-3) has a state in which atoms of the host have left their sites to take the further electrons, which isn't counted. It would lie under the more positive charges for a Fermi level above 6.51 eV."]}, "run_times": ["search of many r²SCAN relaxations, four at a time, in the small cell, 11 runs (80 to 81 atoms): 550 to 1,464 s each on 16 vCPUs (AMD EPYC).", "r²SCAN relaxation, in the main cell, 48 runs: 28 to 245 s each on 8 vCPUs (AMD EPYC, Intel Xeon).", "HSE06 band edges, in the primitive cell (10 atoms): 25 s on 32 vCPUs (AMD EPYC).", "r²SCAN band edges, in the primitive cell, 2 runs (10 atoms): 5 to 22 s each on 32 vCPUs (AMD EPYC).", "HSE06 relaxation, in the main cell, 21 runs: 5 to 12 s each on one H100.", "HSE06 relaxation, in the main cell, which ended unfinished: 741 s on 16 vCPUs (AMD EPYC).", "r²SCAN relaxation, in the large cell, 4 runs: 4 to 6 s each on one H100.", "PBE0 relaxation, in the main cell, 4 runs: 5 to 6 s each on one H100.", "PBE0 band edges, in the primitive cell (10 atoms): 18 s on 32 vCPUs (AMD EPYC)."]}